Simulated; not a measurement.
{"material": "amorphous Ge₃₀S₄₀Se₃₀", "nominal_atomic_percent": {"Ge": 30.0, "S": 40.0, "Se": 30.0}, "how_its_cells_were_made": "A learned potential (a NEP) cooled 6 melts of about 100 atoms (starting temperature 1200 K) at 0.7 K/ps, under 0.3 GPa, and another, PET-MAD, annealed them. VASP, in r²SCAN+rVV10 without spin, then relaxed each glass's atoms and volume at 0 K. The melts were cooled under a load, which was chosen to bring six trial glasses near their measured densities. So fast a quench leaves more disorder than a real glass has, and the composition may really crystallise or unmix.", "cell": "Number 5 of 6. One cell's values scatter about the glass's.", "atoms_in_the_cell": {"Ge": 30, "S": 40, "Se": 30}, "structure": {"method": "A learned potential's quench, last relaxed in r²SCAN+rVV10 by our DFT code.", "cubic_cell_side_angstrom": 14.529, "positions_angstrom": {"Ge": [[2.17, 11.33, 3.87], [3.04, 4.59, 0.16], [6.16, 7.41, 8.74], [8.79, 13.66, 1.64], [9.04, 2.1, 6.77], [11.21, 8.49, 8.75], [12.09, 13.87, 10.5], [13.65, 9.72, 3.84], [5.25, 6.82, 1.32], [13.18, 7.63, 1.3], [8.12, 14.12, 4.46], [6.13, 3.54, 14.13], [2.13, 2.01, 2.64], [11.77, 5.6, 13.7], [10.34, 6.36, 10.57], [13.98, 13.01, 13.09], [4.82, 11.81, 12.04], [6.37, 4.22, 7.28], [11.9, 9.73, 6.14], [9.67, 0.51, 13.15], [1.22, 1.41, 6.15], [5.37, 12.11, 5.29], [0.96, 2.76, 8.63], [12.5, 1.2, 7.44], [1.0, 13.74, 1.04], [14.28, 4.38, 1.35], [6.35, 14.41, 13.83], [5.69, 11.03, 8.79], [5.19, 9.41, 2.94], [3.25, 5.31, 8.61]], "S": [[1.01, 4.05, 14.06], [10.99, 8.48, 10.96], [1.3, 12.17, 14.02], [1.68, 6.79, 8.0], [7.76, 0.06, 12.1], [4.26, 3.75, 13.0], [12.26, 3.92, 0.56], [10.81, 6.31, 8.4], [7.61, 8.19, 10.22], [3.62, 10.14, 13.01], [6.37, 10.24, 4.62], [8.73, 14.42, 6.57], [2.02, 0.86, 8.16], [4.82, 6.09, 9.96], [1.16, 9.52, 4.72], [4.07, 12.02, 9.96], [6.87, 12.87, 0.8], [11.43, 13.98, 8.37], [6.62, 5.05, 1.22], [13.76, 9.76, 1.63], [7.52, 3.23, 5.6], [7.25, 6.27, 7.17], [3.21, 11.99, 5.73], [4.39, 13.81, 12.98], [0.76, 3.58, 6.55], [11.34, 1.05, 11.78], [3.78, 8.85, 11.45], [12.54, 11.4, 4.82], [2.73, 0.6, 1.02], [5.05, 9.12, 7.82], [10.36, 13.52, 0.08], [3.45, 6.78, 0.01], [13.85, 0.27, 5.89], [6.26, 12.55, 7.27], [10.01, 6.72, 14.47], [2.08, 9.31, 10.29], [6.02, 1.6, 0.69], [5.89, 13.95, 4.16], [0.06, 6.29, 2.45], [12.43, 8.05, 4.69]], "Se": [[8.0, 3.54, 12.66], [11.02, 11.87, 11.2], [13.47, 7.24, 13.55], [2.93, 1.01, 4.62], [8.06, 6.27, 11.25], [6.47, 8.83, 1.01], [13.28, 9.37, 8.04], [2.17, 3.92, 10.24], [13.25, 2.46, 9.31], [13.59, 0.22, 0.16], [9.8, 9.69, 7.21], [0.47, 12.87, 3.2], [7.69, 11.47, 9.98], [3.53, 3.88, 2.38], [14.38, 2.56, 2.89], [14.41, 13.75, 10.89], [11.2, 2.64, 6.04], [3.59, 10.92, 2.04], [9.44, 2.63, 14.25], [1.04, 7.41, 10.03], [4.07, 4.19, 6.69], [11.56, 4.63, 11.58], [6.61, 2.84, 9.19], [4.53, 7.23, 3.56], [10.91, 7.18, 1.94], [12.5, 11.16, 12.91], [9.25, 12.26, 3.47], [8.71, 1.2, 2.85], [7.02, 10.96, 12.16], [8.94, 2.69, 9.06]]}}, "density": {"method": "The volume that VASP's r²SCAN+rVV10 gave after the learned potential's quench.", "known_error": "It was about 4% under the measured density in 32 chalcogenide glasses and films.", "g_per_cm3": 3.16}, "thermal_conductivity": {"method": "Calculated by the harmonic theory of Allen and Feldman, in r²SCAN+rVV10 without spin, by our plane-wave PAW DFT code. That relaxed the cell's atoms again at its volume, to 0.003 eV/Å, and found its force constants by perturbation theory, at 300 eV and Γ. They were interpolated to 4×4×4 wavevectors, with the long-ranged forces of the Born charges. A mode's diffusivity sums its couplings to the others by the heat flux, and we gave that sum's delta function a Gaussian's standard deviation of 0.54 meV, which is four spacings of the lower half of the modes. The modes have Bose–Einstein statistics, and the structure is frozen at every temperature. Anharmonicity, the long free paths of sound waves, any electrons' heat and a film's interfaces are left out.", "known_error": "It usually reads low, and it failed its check on changes. For about 35 chalcogenide glasses and films at room temperature, it gave a median of about 0.75 of the measured value, and 0.6 to 1.15 for eight in ten. Most bulk selenides read about 0.7, as did Ge₂Sb₂Te₅, the best-measured film, while one laboratory's films and two Te-rich glasses mostly read high. It followed the changes among bulk Ge–Ga–Se glasses, but among like tellurides it did worse than assuming none. Other temperatures are unchecked, and many such glasses soften or crystallise below 600 K.", "cautions": ["Some of these results are doubtful; see the notes after them."], "at_300_k_w_per_m_k": 0.158, "along_x_y_and_z_at_300_k_w_per_m_k": [0.148, 0.16, 0.165], "by_temperature_w_per_m_k": {"100 K": 0.132, "150 K": 0.144, "200 K": 0.151, "250 K": 0.155, "300 K": 0.158, "400 K": 0.16, "500 K": 0.162, "600 K": 0.162}, "notes_on_the_results": {"cautions": ["In this cell, some interpolated modes away from Γ are imaginary, and are left out."]}}, "dielectric_response": {"method": "Perturbation theory in r²SCAN+rVV10 by our DFT code, on one shifted k-point, with the ions' part from the harmonic modes at Γ. One soft mode can dominate that part in a cell.", "known_error": "These weren't checked against measurements, and defect levels in a quenched cell's gap can inflate them. In 99 chalcogenide cells the electronic constant was a median 6% above that of a method in VASP, and the static one 9%.", "electronic_dielectric_constant": 4.6, "static_dielectric_constant": 6.07, "mean_born_charges_e": {"Ge": 2.46, "S": -1.24, "Se": -0.8}}, "run_times": ["r²SCAN+rVV10 relaxation, perturbation theory with a field and Allen–Feldman sums in our DFT code (100 atoms): 806 s on 16 vCPUs (AMD EPYC)."]}